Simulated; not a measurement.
{"formula": "CaMnP2", "space_group": "Pnma", "property": "electric field gradients and quadrupole couplings", "method": {"name": "r²SCAN", "program": "dft", "known_error": "In our tests on 74 crystals, none a known magnet or with a U, 83 quadrupole couplings lay typically 10% from the measured ones, but small ones can be far off, and in four salts with nearly degenerate d orbitals Fe's Mössbauer splittings were mostly 1.6 to 3 times too large."}, "notes": ["The gradients are for atoms at rest. Vzz is the tensor's principal value of largest size. A coupling is the size of eQVzz/h, for the isotope's tabulated quadrupole moment Q (Stone, IAEA, INDC(NDS)-0833, 2021). A site's number counts its element's sites in the structure's order.", "The gradients are those of the magnetic state, whose order, uneven filling of the orbitals or slight distortion can give a site a gradient or an asymmetry that the structure's symmetry forbids. Where it makes a site's atoms differ, the largest is given. An NQR line leaves out the hyperfine field of that order, which would split it.", "The remaining notes are on the crystal's structure and ground state.", "r²SCAN can give a metal moments that are too large, or that the real one lacks, and can choose the wrong order."], "caution": "Some of these results are doubtful; see the notes after them.", "values": {"sites": {"Ca": {"Vzz_1e21_V_per_m2": 0.82, "asymmetry": 0.31, "isotope": "43Ca", "quadrupole_coupling_size_MHz": 0.804, "highest_NQR_line_MHz": 0.171}, "Mn": {"Vzz_1e21_V_per_m2": 2.59, "asymmetry": 0.15, "Vzz_axis": "along a", "isotope": "55Mn", "quadrupole_coupling_size_MHz": 20.6, "highest_NQR_line_MHz": 6.16}, "P1": {"Vzz_1e21_V_per_m2": -13.6, "asymmetry": 0.47}, "P2": {"Vzz_1e21_V_per_m2": -1.32, "asymmetry": 0.61}}}, "structure": {"cell": {"a": 20.611, "b": 3.768, "c": 3.933}, "sites": [["Ca", "4c", 0.1087, 0.25, 0.1943], ["Mn", "4c", 0.2519, 0.25, 0.6965], ["P", "4c", 0.0035, 0.25, 0.678], ["P", "4c", 0.3205, 0.25, 0.1964]], "relaxed_in": "r²SCAN", "starting_structure": "a calculated one from the Alexandria database"}, "ground_state": {"method": "r²SCAN", "program": "dft", "energy_above_hull_meV_per_atom": 52, "magnetic_order": "antiferromagnetic"}, "notes_on_the_results": {"notes": ["By Löwdin's projections, Mn's d orbitals hold 5.63 electrons, and dxy + dx²−y² − (dxz + dyz)/2 − dz² is +0.07, with z along the axis of Vzz. These counts move charge from anions to cations, so they compare only between sites with like neighbours, and to about 0.03 electron. A positive imbalance makes Vzz more positive, but uneven p orbitals, which aren't counted, often outweigh it.", "At Ca, P1 and P2, a coarser mesh of k-points may change the gradient by up to a quarter, or by 0.04 × 10²¹ V/m² where it is small.", "The remaining notes are on the crystal's structure and ground state.", "Another structure of this formula, one from our own calculations in space group Amm2, lies 24 meV per atom below the crystal.", "The ground state's bands, in r²SCAN, touch or overlap only slightly, and that functional can close a real gap."]}, "run_times": {"this_property": ["r²SCAN single point with electric field gradients, 2 runs (16 atoms, spin-polarised): 77 s (308 k-points) and 2.7 min (624 k-points) on 16 vCPUs (Intel Xeon).", "r²SCAN single point (16 atoms, 308 k-points, spin-polarised): 1.8 min on 16 vCPUs (Intel Xeon).", "Together these used 93 vCPU-minutes."]}}